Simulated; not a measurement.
{"formula": "Cu2MgSiSeS3", "space_group": "Cm", "property": "elastic stiffness", "method": {"name": "r²SCAN, from the stresses under strains of about 1% with the atoms relaxed, at 0 K", "program": "dft", "known_error": "In our tests of r²SCAN on semiconductors and insulators without moments, the bulk modulus was typically 6% from the measured one (167 crystals), and the shear modulus 4%, mostly too high (57)."}, "notes": ["The constants are the independent ones, in Voigt's notation, with x along a and y in the plane of a and b.", "The first three moduli are a polycrystal's, as Hill's means of Reuss's and Voigt's bounds, and they give the sound speeds and the Debye temperature. The hydrostatic bulk modulus is a single crystal's, in the limit of zero pressure. The minimum conductivity is Cahill's estimate of what vibrations alone would carry in the same solid fully disordered, at high temperature, and isn't the crystal's.", "An elastically stable crystal can still have unstable vibrations.", "The remaining notes are on the crystal's structure and ground state.", "r²SCAN puts Cu's and Ag's filled d levels too high, so such a compound's gap is typically 0.6 to 1.1 eV too narrow, and can close."], "values": {"bulk_modulus_GPa": 77.2, "shear_modulus_GPa": 30.6, "young_modulus_GPa": 81.1, "poisson_ratio": 0.32, "elastically_stable": true, "elastic_constants_GPa": {"C11": 129, "C12": 46.4, "C13": 60.8, "C22": 128, "C23": 64.9, "C33": 95.9, "C44": 42.7, "C55": 41.2, "C66": 19.6, "C15": -0.4, "C25": -0.5, "C35": 0.0, "C46": -0.3}, "density_g_per_cm3": 3.8, "hydrostatic_bulk_modulus_GPa": 77.0, "bulk_modulus_bounds_GPa": [77.0, 77.5], "shear_modulus_bounds_GPa": [28.5, 32.8], "universal_anisotropy_index": 0.76, "bulk_over_shear_modulus": 2.52, "young_moduli_along_x_y_z_GPa": [90.3, 83.9, 50.6], "linear_compressibilities_along_x_y_z_per_TPa": [3.83, 3.6, 5.56], "longitudinal_sound_speed_km_per_s": 5.57, "transverse_sound_speed_km_per_s": 2.84, "mean_sound_speed_km_per_s": 3.18, "debye_temperature_K": 353, "minimum_lattice_thermal_conductivity_W_per_m_K": 0.87}, "structure": {"cell": {"a": 7.73, "b": 7.718, "c": 6.441, "beta": 126.28}, "sites": [["Cu", "4b", 0, 0.236, 0], ["Mg", "2a", 0.4921, 0, 0.4727], ["Si", "2a", 0.9837, 0, 0.4826], ["Se", "2a", 0.3494, 0, 0.746], ["S", "2a", 0.8867, 0, 0.7336], ["S", "4b", 0.3639, 0.2769, 0.234]], "relaxed_in": "r²SCAN", "starting_structure": "a calculated one from the Open Quantum Materials Database"}, "ground_state": {"method": "r²SCAN", "program": "dft", "energy_above_hull_meV_per_atom": 15, "magnetic_order": "none"}, "run_times": {"this_property": ["r²SCAN relaxation in a fixed cell for the elastic constants, 9 runs (8 atoms, 128 k-points): from 10 s (2 steps) to 20 s (5 steps) on 16 vCPUs (AMD EPYC), summing to 2.5 min."]}}